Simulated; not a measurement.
{"formula": "C9H6Br3F6N3O4S2", "space_group": "P-1", "property": "orbital make-up of the electronic states", "method": {"name": "r²SCAN+rVV10, with Löwdin's projections of the states", "program": "our DFT code", "known_error": "In our tests on 61 crystals, our DFT code and VASP agreed within 0.05 eV on a centre and 1 point on a share nine times in ten, but another choice of orbitals often changes a share by 10 to 60% of itself, and typically moves a centre by 0.1 eV, or by 0.3 for an early metal's d and 0.7 for a metal's p."}, "notes": ["Our DFT code projects the states on free atoms' orbitals, made orthogonal by Löwdin's method, and our own script averages over energy, so counts and shares are approximate.", "A shell's centre is the mean energy of the middle 80% of its filled states, over all its element's atoms, and its marks are the means around their 10% and 90% points. Its count includes its share of the bonds, so a formally empty shell has one too.", "Energies are from the valence-band top, and states are counted down to −12 eV. A shell may have gaps between its marks, so its centre is a mean and needn't be a level. Weight in a distant band can pull a mark far out, and the centre too.", "The shares of the highest filled and the lowest empty state are means over any states that are degenerate with them. Those within 0.3 eV can differ, since a flatter band nearby can outweigh that state.", "The rest of the states lies in shells that aren't named, such as most elements' outer s, or in no orbital, as between the atoms.", "These states are calculated without spin–orbit coupling, which would split Br 4p.", "The remaining notes are on the crystal's structure and ground state.", "In a crystal of molecules, the gap in r²SCAN+rVV10 was typically 35 to 45% narrower than by G₀W₀ in our tests."], "caution": "Some of these results are doubtful; see the notes after them.", "structure": {"cell": {"a": 7.445, "b": 8.473, "c": 15.821, "alpha": 75.03, "beta": 88.41, "gamma": 66.32}, "sites": [["C", "2i", 0.0029, 0.1753, 0.1115], ["C", "2i", 0.0016, 0.6743, 0.218], ["C", "2i", 0.1516, 0.6246, 0.3462], ["C", "2i", 0.2175, 0.2131, 0.6688], ["C", "2i", 0.2813, 0.0562, 0.4218], ["C", "2i", 0.2888, 0.5219, 0.1386], ["C", "2i", 0.2911, 0.5522, 0.2935], ["C", "2i", 0.3606, 0.6435, 0.0813], ["C", "2i", 0.4196, 0.7388, 0.0293], ["H", "2i", 0.1803, 0.5023, 0.1025], ["H", "2i", 0.227, 0.0894, 0.6567], ["H", "2i", 0.2269, 0.3045, 0.608], ["H", "2i", 0.3342, 0.1867, 0.7171], ["H", "2i", 0.4074, 0.3902, 0.1654], ["H", "2i", 0.4696, 0.8223, 0.9809], ["O", "2i", 0.0236, 0.9401, 0.6588], ["O", "2i", 0.0312, 0.6533, 0.6448], ["O", "2i", 0.272, 0.9023, 0.2248], ["O", "2i", 0.3702, 0.1274, 0.1266], ["N", "2i", 0.0285, 0.2983, 0.7022], ["N", "2i", 0.1784, 0.2139, 0.2479], ["N", "2i", 0.1949, 0.5843, 0.2136], ["S", "2i", 0.0739, 0.1776, 0.3352], ["S", "2i", 0.2327, 0.0866, 0.1844], ["Br", "2i", 0.194, 0.2705, 0.8667], ["Br", "2i", 0.1788, 0.625, 0.4612], ["Br", "2i", 0.4395, 0.5541, 0.6848], ["F", "2i", 0.0376, 0.6568, 0.9359], ["F", "2i", 0.0296, 0.0728, 0.0573], ["F", "2i", 0.1501, 0.825, 0.8429], ["F", "2i", 0.212, 0.0115, 0.4985], ["F", "2i", 0.3742, 0.1595, 0.4276], ["F", "2i", 0.4102, 0.908, 0.4038]], "relaxed_in": "r²SCAN+rVV10", "starting_structure": "a measured one from the Crystallography Open Database"}, "values": {"filled_shells": {"C 2p": {"electrons_per_atom": 2.4, "centre_eV": -5.5, "lower_mark_eV": -10.0, "upper_mark_eV": -1.0}, "H 1s": {"electrons_per_atom": 0.6, "centre_eV": -6.0, "lower_mark_eV": -8.8, "upper_mark_eV": -3.2}, "O 2p": {"electrons_per_atom": 4.8, "centre_eV": -3.6, "lower_mark_eV": -7.1, "upper_mark_eV": -1.7}, "N 2p": {"electrons_per_atom": 3.3, "centre_eV": -5.16, "lower_mark_eV": -10.5, "upper_mark_eV": -1.5}, "S 3p": {"electrons_per_atom": 1.5, "centre_eV": -7.3, "lower_mark_eV": -10.6, "upper_mark_eV": -4.6}, "Br 4p": {"electrons_per_atom": 4.9, "centre_eV": -2.91, "lower_mark_eV": -6.3, "upper_mark_eV": -1.2}, "F 2p": {"electrons_per_atom": 5.1, "centre_eV": -6.41, "lower_mark_eV": -9.9, "upper_mark_eV": -4.5}}, "shares_within_0.3_eV_of_the_valence_band_top_percent": {"C 2p": 49, "Br 4p": 47, "N 2p": 2, "O 2p": 1, "the rest": 1}, "shares_within_0.3_eV_of_the_conduction_band_bottom_percent": {"C 2p": 32, "Br 4p": 28, "N 2p": 12, "H 1s": 2, "the rest": 25}, "shares_of_the_highest_filled_state_percent": {"Br 4p": 49, "C 2p": 46, "N 2p": 2, "O 2p": 1, "the rest": 1}, "shares_of_the_lowest_empty_state_percent": {"Br 4p": 32, "C 2p": 29, "N 2p": 7, "H 1s": 1, "the rest": 30}}, "ground_state": {"method": "r²SCAN+rVV10", "program": "our DFT code", "energy_above_hull_meV_per_atom": 360, "magnetic_order": "none"}, "notes_on_the_results": {"notes": ["What a shell has below the lowest energy that is counted, as in the 2s bands of N, O and F, is left out, so its count can be short. That limit may run through a band here, so the marks and centres of C 2p, N 2p and S 3p may depend on it."]}, "run_times": {"this_property": ["Our DFT code, r²SCAN+rVV10 single point with density of states (66 atoms, 48 k-points, 256-point k-mesh for the density of states): 3.7 min on 16 vCPUs (AMD EPYC)."]}}